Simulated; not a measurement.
{"material": "amorphous C₄₁H₃₄Si₂₅ at 1.830 g/cm³", "family": "covalent amorphous films", "design": {"base": "C", "second": "H", "second_percent": 34, "third": "Si", "third_percent": 25, "fourth": null, "fourth_percent": 0, "packing": 78}, "nominal_atomic_percent": {"C": 41.0, "H": 34.0, "Si": 25.0}, "method": "One cell of this glass, which learned potentials quenched from the melt and DFT then relaxed. One cell's values scatter about the glass's. Springs hindered gas molecules from forming while it was hot, and where there is Si they also hinder any O from bonding to C or H. The density is an input. So fast a quench leaves far more dangling bonds than a real film has, and the composition may really crystallise or unmix. VASP then calculated the cells in r²SCAN+rVV10 at one k-point, without spin. A cell counts as relaxed if no force is over 0.15 eV/Å. A learned potential proposes how the ions follow a strain or a field, and directions in which it slides are pinned. That can leave one cell's modulus a fifth too high. The moduli are Voigt's averages, an upper bound. Neighbours are counted within 0.4 Å of the sum of their covalent radii but not across four-membered rings, and their means are over the atoms other than hydrogen. The mean bond length averages each kind of bond's median, and leaves out bonds to hydrogen. The formation energy is from the elements' crystals and molecules, whose runs had their own cutoff and k-meshes, with no correction. The electrons' responses are plain r²SCAN's. The spectrum is of independent electrons on a finer mesh, with the empty bands raised by HSE06's shift. The index is at 633 nm, from ε∞ in a finite field, with that spectrum's dispersion. A defect's absorption can pull a cell's index below √ε∞.", "check_against_measurements": {"summary": "Against measurements on deposited films, at their measured densities, this method's mean error, and its root-mean-square error in a change, were: Young's modulus 15% high and 31% (9 cases, and 4 with no value); index 31% high and 76% (10 cases, and 7 with no value); dielectric constant κ 4% low and 23% (13 cases, and 1 with no value). Over amorphous materials of all sorts, they were 1% high and 2% for 50 bond lengths, and 1% high and 13% for 53 coordination numbers. The index did no better than predicting no change. No formation energy or thermal conductivity was compared.", "properties": {"Young's modulus": {"bar": "missed, with an error in a change of 31%, against a bar of 22% and 143% for predicting no change", "least_change_taken_as_resolved": "37%"}, "dielectric constant κ": {"bar": "missed, with an error in a change of 23%, against a bar of 15% and 40% for predicting no change", "least_change_taken_as_resolved": "27%"}, "mean bond length": {"bar": "missed, with an error in a change of 2.7% among films, against a bar of 2% and 22% for predicting no change", "least_change_taken_as_resolved": "4%"}, "mean coordination number": {"bar": "missed, with an error in a change of 13% (15% among films), against a bar of 10% and 69% for predicting no change", "least_change_taken_as_resolved": "17%"}}, "failed": {"refractive index": "an error in a change of 76%, against a bar of 3.5% and 18% for predicting no change"}}, "caution": "Some of these results are doubtful; see the notes after them.", "atoms_in_the_cell": {"C": 53, "H": 44, "Si": 32}, "density_g_per_cm3": 1.83, "youngs_modulus_gpa": 102.753, "mean_coordination": 3.976, "mean_bond_length_angstrom": 1.87, "formation_energy_ev_per_atom": 0.059, "pressure_gpa": -4.095, "bulk_modulus_gpa": 51.525, "shear_modulus_gpa": 44.001, "hse06_gap_between_levels_at_gamma_ev": 0.643, "failures": ["It gave no response to a field. Its gap in r²SCAN is under 0.25 eV, which is too narrow for a finite field."], "structure_from_the_learned_potential": {"cubic_cell_side_angstrom": 11.275, "positions_angstrom": {"C": [[6.239, 0.508, 9.385], [3.892, 1.645, 11.02], [1.335, 1.203, 9.985], [3.316, 10.165, 9.483], [2.818, 5.519, 6.229], [3.787, 1.288, 7.855], [6.244, 10.788, 6.3], [11.028, 1.753, 4.529], [2.605, 5.171, 4.659], [6.578, 8.344, 3.032], [0.866, 0.371, 7.101], [1.134, 6.94, 10.851], [1.975, 6.703, 6.746], [9.846, 1.807, 8.507], [6.444, 10.941, 1.16], [0.926, 3.224, 7.17], [4.266, 9.626, 8.297], [3.325, 10.689, 3.969], [4.053, 3.107, 2.768], [0.826, 10.12, 7.591], [7.547, 0.432, 1.832], [7.132, 8.343, 7.748], [2.225, 7.911, 5.838], [4.377, 9.731, 3.363], [7.482, 8.569, 4.212], [2.786, 6.42, 3.764], [1.974, 7.906, 9.964], [2.512, 5.015, 9.191], [4.086, 2.843, 7.78], [3.006, 6.294, 2.262], [1.905, 9.123, 1.364], [5.054, 7.884, 5.832], [5.829, 7.112, 2.88], [4.846, 8.53, 0.483], [0.006, 6.269, 2.145], [1.804, 4.006, 0.781], [0.757, 11.056, 10.474], [1.698, 1.128, 1.873], [8.604, 10.258, 10.714], [10.536, 11.13, 1.894], [2.555, 7.709, 4.339], [3.008, 10.499, 5.499], [2.729, 2.15, 5.017], [10.572, 3.131, 2.099], [4.703, 5.269, 0.286], [10.779, 4.539, 10.173], [11.174, 9.906, 4.913], [5.37, 4.595, 5.483], [6.9, 2.938, 11.165], [5.046, 3.418, 8.899], [1.192, 4.532, 4.245], [5.928, 8.653, 10.595], [4.634, 6.552, 8.431]], "H": [[4.635, 2.953, 6.855], [8.075, 7.665, 4.409], [7.568, 7.339, 7.737], [10.614, 3.505, 10.46], [7.347, 1.5, 1.967], [10.094, 5.131, 10.78], [5.997, 3.915, 6.062], [5.765, 11.21, 5.412], [0.42, 5.238, 4.577], [7.23, 11.265, 6.374], [6.038, 4.96, 4.698], [5.688, 4.825, 0.438], [0.063, 7.16, 10.765], [6.795, 8.034, 10.864], [7.798, 2.331, 11.136], [9.506, 3.353, 2.115], [9.491, 0.258, 6.251], [5.993, 3.694, 8.418], [10.368, 9.202, 5.125], [7.752, 0.063, 2.846], [0.173, 4.005, 7.342], [10.071, 2.287, 4.557], [9.509, 2.347, 9.384], [8.166, 9.401, 4.034], [5.092, 2.878, 2.508], [11.044, 9.807, 7.653], [10.174, 10.417, 2.63], [0.904, 6.454, 6.813], [10.386, 6.4, 1.532], [6.675, 3.124, 0.938], [10.949, 11.018, 10.324], [10.503, 4.687, 9.129], [7.17, 3.892, 10.709], [9.411, 2.286, 7.627], [6.171, 6.226, 3.422], [4.219, 0.904, 0.493], [9.466, 1.475, 0.069], [7.853, 9.011, 8.225], [7.212, 0.841, 8.995], [0.084, 9.912, 3.846], [9.432, 0.801, 8.562], [11.029, 6.588, 3.158], [9.09, 10.434, 9.755], [8.857, 9.241, 11.031]], "Si": [[1.439, 7.207, 1.383], [5.505, 8.214, 8.795], [2.692, 6.782, 8.58], [2.602, 9.215, 3.054], [5.582, 9.631, 1.953], [4.348, 5.054, 9.657], [5.231, 11.238, 7.883], [11.196, 1.524, 2.607], [4.629, 8.052, 4.088], [1.04, 2.926, 5.235], [0.937, 10.782, 1.098], [3.728, 9.055, 6.512], [6.596, 8.914, 6.034], [4.66, 6.851, 1.358], [3.179, 8.999, 11.063], [2.545, 4.047, 7.588], [1.376, 9.515, 5.918], [2.98, 1.349, 3.277], [0.533, 4.409, 2.281], [6.717, 10.445, 10.703], [0.441, 1.727, 8.312], [3.85, 3.723, 4.538], [3.413, 4.498, 1.521], [1.523, 9.714, 9.294], [2.663, 0.822, 6.395], [2.094, 2.167, 0.312], [9.115, 0.222, 0.765], [1.261, 5.044, 10.551], [5.502, 2.13, 10.197], [10.857, 0.321, 5.675], [3.122, 0.756, 9.55], [4.642, 6.091, 6.517]]}}, "structure_relaxed_by_dft": {"cubic_cell_side_angstrom": 11.275, "positions_angstrom": {"C": [[6.235, 0.491, 9.396], [3.893, 1.665, 11.015], [1.337, 1.216, 9.975], [3.317, 10.172, 9.505], [2.814, 5.518, 6.226], [3.791, 1.276, 7.844], [6.241, 10.776, 6.307], [11.039, 1.736, 4.527], [2.597, 5.178, 4.665], [6.534, 8.399, 3.069], [0.857, 0.365, 7.105], [1.143, 6.923, 10.845], [1.952, 6.685, 6.762], [9.823, 1.789, 8.483], [6.446, 10.943, 1.166], [0.927, 3.218, 7.168], [4.254, 9.606, 8.314], [3.332, 10.707, 3.978], [4.047, 3.109, 2.764], [0.827, 10.113, 7.596], [7.568, 0.459, 1.817], [7.133, 8.327, 7.743], [2.218, 7.897, 5.863], [4.378, 9.756, 3.391], [7.481, 8.614, 4.22], [2.765, 6.415, 3.771], [2.002, 7.888, 9.971], [2.522, 4.988, 9.196], [4.108, 2.837, 7.772], [2.998, 6.291, 2.276], [1.918, 9.122, 1.359], [5.034, 7.886, 5.843], [5.82, 7.136, 2.916], [4.847, 8.536, 0.504], [0.013, 6.268, 2.153], [1.793, 4.007, 0.782], [0.755, 11.055, 10.475], [1.699, 1.136, 1.861], [8.601, 10.215, 10.731], [10.533, 11.148, 1.888], [2.55, 7.699, 4.357], [2.995, 10.49, 5.502], [2.742, 2.146, 5.016], [10.534, 3.148, 2.036], [4.702, 5.282, 0.299], [10.772, 4.538, 10.141], [11.187, 9.919, 4.882], [5.359, 4.605, 5.476], [6.929, 2.953, 11.137], [5.066, 3.409, 8.896], [1.203, 4.532, 4.235], [5.93, 8.633, 10.608], [4.634, 6.541, 8.429]], "H": [[4.652, 2.949, 6.842], [8.105, 7.72, 4.382], [7.558, 7.314, 7.747], [10.603, 3.482, 10.339], [7.353, 1.53, 1.933], [10.105, 5.068, 10.83], [6.011, 3.936, 6.049], [5.78, 11.219, 5.413], [0.404, 5.223, 4.557], [7.24, 11.235, 6.394], [6.012, 4.978, 4.677], [5.692, 4.838, 0.444], [0.069, 7.149, 10.752], [6.806, 8.017, 10.878], [7.837, 2.352, 11.119], [9.579, 3.362, 2.542], [9.483, 0.218, 6.263], [6.023, 3.694, 8.428], [10.385, 9.185, 5.008], [7.79, 0.112, 2.84], [0.187, 4.013, 7.349], [10.081, 2.28, 4.544], [9.447, 2.37, 9.322], [8.13, 9.48, 4.051], [5.085, 2.883, 2.48], [11.041, 9.794, 7.672], [10.138, 10.443, 2.621], [0.879, 6.418, 6.814], [10.396, 6.396, 1.527], [6.721, 3.176, 0.911], [10.944, 11.041, 10.327], [10.476, 4.793, 9.118], [7.182, 3.896, 10.638], [9.406, 2.214, 7.562], [6.215, 6.267, 3.454], [4.212, 0.909, 0.484], [9.479, 1.437, 11.241], [7.864, 8.997, 8.212], [7.211, 0.821, 8.995], [0.141, 10.006, 3.823], [9.425, 0.774, 8.574], [11.024, 6.58, 3.168], [9.113, 10.338, 9.772], [8.805, 9.199, 11.093]], "Si": [[1.437, 7.198, 1.384], [5.492, 8.203, 8.806], [2.69, 6.76, 8.582], [2.58, 9.235, 3.06], [5.566, 9.651, 1.961], [4.357, 5.045, 9.658], [5.22, 11.224, 7.89], [11.191, 1.563, 2.592], [4.566, 8.062, 4.109], [1.04, 2.926, 5.234], [0.932, 10.793, 1.107], [3.71, 9.043, 6.534], [6.575, 8.906, 6.037], [4.647, 6.858, 1.377], [3.185, 8.987, 11.062], [2.56, 4.036, 7.58], [1.36, 9.502, 5.919], [2.983, 1.373, 3.258], [0.524, 4.383, 2.261], [6.721, 10.43, 10.706], [0.425, 1.725, 8.316], [3.847, 3.718, 4.54], [3.404, 4.495, 1.519], [1.522, 9.714, 9.302], [2.651, 0.82, 6.401], [2.094, 2.177, 0.305], [9.122, 0.229, 0.74], [1.252, 5.025, 10.544], [5.517, 2.126, 10.206], [10.852, 0.315, 5.68], [3.127, 0.76, 9.548], [4.627, 6.092, 6.529]]}}, "notes_on_the_results": {"known_limit": "A later test found that the cells of amorphous C₄₁H₃₄Si₂₅ at 1.830 g/cm³ (a packing of 78) have partly unmixed. On average, H is 59% of the atoms in a cell's richer half and 13% in the other, where a random mix would give about 41% and 27%. The means over the cells may therefore depend on their size, and needn't be a uniform film's. "}, "run_times": ["melt and quenches on learned NEPs in LAMMPS, and an anneal on PET-MAD-S 1.6, 6 runs (129 to 130 atoms): 5,539 to 9,002 s each on 4 vCPUs (AMD EPYC).", "r²SCAN+rVV10 relaxation in VASP, 5 runs (129 to 130 atoms): 649 to 2,158 s each on 16 vCPUs (AMD EPYC).", "a step, with no result, 3 runs: 92 to 127 s each on 16 vCPUs (AMD EPYC).", "r²SCAN+rVV10 elastic constants in VASP, 5 runs (129 to 130 atoms): 1,043 to 1,533 s each on 16 vCPUs (AMD EPYC).", "HSE06 levels in VASP, 3 runs (129 to 130 atoms): 117 to 136 s each on 16 vCPUs (AMD EPYC).", "r²SCAN optical spectrum in VASP, 3 runs (129 to 130 atoms): 713 to 890 s each on 16 vCPUs (AMD EPYC)."]}